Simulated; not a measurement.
{"formula": "LaPt10Bi", "space_group": "Pmmm", "property": "orbital make-up of the electronic states", "method": {"name": "r²SCAN, with Löwdin's projections of the states", "program": "our DFT code", "known_error": "In our tests on 61 crystals, our DFT code and VASP agreed within 0.05 eV on a centre and 1 point on a share nine times in ten, but another choice of orbitals often changes a share by 10 to 60% of itself, and typically moves a centre by 0.1 eV, or by 0.3 for an early metal's d and 0.7 for a metal's p."}, "notes": ["Our DFT code projects the states on free atoms' orbitals, made orthogonal by Löwdin's method, and our own script averages over energy, so counts and shares are approximate.", "A shell's centre is the mean energy of the middle 80% of its filled states, over all its element's atoms, and its marks are the means around their 10% and 90% points. Its count includes its share of the bonds, so a formally empty shell has one too.", "Energies are from the Fermi level, and states are counted down to −12 eV, or −17 for La 5d, Bi 6s and Bi 6p. A shell may have gaps between its marks, so its centre is a mean and needn't be a level. Weight in a distant band can pull a mark far out, and the centre too.", "Densities of states are of both spins, and are converged to about 5%, except beside narrow peaks and in dips. Those at the Fermi level are averaged over about 0.1 eV, so beside a steep edge they take in its tail.", "The rest of the states lies in shells that aren't named, such as most elements' outer s, or in no orbital, as between the atoms. Most metals' empty p shells aren't projected on, so their neighbours' counts and shares take in part of that weight.", "The d shell of La is wide enough to take in part of the neighbours' states, so its weight in the filled states and at the Fermi level can be too high.", "The f shell of La is empty in the free atom, so its count is mixed in from other states, and its weight in the filled states and at the Fermi level depends much on the projection.", "These states are calculated without spin–orbit coupling, which would split Bi 6p and Pt 5d."], "values": {"filled_shells": {"La 5d": {"electrons_per_atom": 2.0, "centre_eV": -3.4, "lower_mark_eV": -6.2, "upper_mark_eV": -1.0}, "La 4f": {"electrons_per_atom": 0.2, "centre_eV": -2.18, "lower_mark_eV": -5.0, "upper_mark_eV": -0.4}, "Pt 5d": {"electrons_per_atom": 8.9, "centre_eV": -3.34, "lower_mark_eV": -5.8, "upper_mark_eV": -1.1}, "Bi 6s": {"electrons_per_atom": 2.0, "centre_eV": -11.18, "lower_mark_eV": -12.2, "upper_mark_eV": -3.8}, "Bi 6p": {"electrons_per_atom": 2.6, "centre_eV": -4.4, "lower_mark_eV": -6.8, "upper_mark_eV": -1.0}}, "states_at_the_fermi_level_per_eV_per_atom": 0.66, "mean_states_per_eV_per_atom_in_ranges_from_the_fermi_level": {"−1.5 to 0 eV": 0.95, "−0.3 to 0 eV": 0.65, "0 to 0.3 eV": 0.72, "0 to 1.5 eV": 0.55}, "shares_at_the_fermi_level_percent": {"Pt 5d": 77, "Bi 6p": 6, "La 5d": 3, "La 4f": 1, "the rest": 13}, "states_at_the_fermi_level_per_eV_per_atom_of_its_element": {"La 5d": 0.2, "La 4f": 0.059, "Pt 5d": 0.61, "Bi 6s": 0.01, "Bi 6p": 0.49}}, "structure": {"cell": {"a": 4.442, "b": 5.375, "c": 9.298}, "sites": [["La", "1a", 0, 0, 0], ["Pt", "1d", 0.5, 0, 0.5], ["Pt", "1f", 0.5, 0.5, 0], ["Pt", "2q", 0, 0, 0.3379], ["Pt", "2r", 0, 0.5, 0.1735], ["Pt", "4v", 0.5, 0.2476, 0.2479], ["Bi", "1g", 0, 0.5, 0.5]], "relaxed_in": "r²SCAN", "starting_structure": "a calculated one from the Alexandria database"}, "ground_state": {"method": "r²SCAN", "program": "our DFT code", "energy_above_hull_meV_per_atom": 48, "magnetic_order": "none"}, "notes_on_the_results": {"notes": ["Within 1.5 eV of the Fermi level the density of states, per eV and atom and averaged over about 0.1 eV, is highest (2.01) at the lower end of that range. Within 1.5 eV of the Fermi level it is lowest (0.32) at the upper end of that range."]}, "run_times": {"this_property": ["Our DFT code, r²SCAN single point with density of states (12 atoms, 224 k-points, 1,260-point k-mesh for the density of states): 38 s on 16 vCPUs (AMD EPYC)."]}}